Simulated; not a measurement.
{"formula": "Nd2CuGe2O8", "space_group": "Cm", "property": "orbital make-up of the electronic states", "method": {"name": "r²SCAN+U (U = 3 eV on Cu), with Löwdin's projections of the states", "program": "our DFT code", "known_error": "In our tests on eleven compounds of Cr to Ni, VASP's U, which acts on other orbitals than our DFT code's, gave the d states 1 to 9 points more of the valence edge, in one made the lowest empty state another band's, and moved the d states' centre up by up to 0.4 eV and the anion's p down by up to 0.6 in the five where those were compared, while another choice of orbitals often changes a share by 10 to 60% of itself."}, "notes": ["Our DFT code projects the states on free atoms' orbitals, made orthogonal by Löwdin's method, and our own script averages over energy, so counts and shares are approximate.", "A shell's centre is the mean energy of the middle 80% of its filled states, over all its element's atoms, and its marks are the means around their 10% and 90% points. Its count includes its share of the bonds, so a formally empty shell has one too.", "What a shell has below the lowest energy that is counted, as in the 2s bands of N, O and F, is left out, so its count can be short.", "Energies are from the valence-band top, and states are counted down to −12 eV, or −17 for Ge 4s. A shell may have gaps between its marks, so its centre is a mean and needn't be a level. Weight in a distant band can pull a mark far out, and the centre too.", "The U lowers the filled states of the shell that it acts on and raises the empty ones, so these figures depend on its size.", "The shares of the highest filled and the lowest empty state are means over any states that are degenerate with them. Those within 0.3 eV can differ, since a flatter band nearby can outweigh that state.", "The rest of the states lies in shells that aren't named, such as most elements' outer s, or in no orbital, as between the atoms. Most metals' empty p shells aren't projected on, so their neighbours' counts and shares take in part of that weight.", "The d shell of Nd is wide enough to take in part of the neighbours' states, so its weight in the filled states can be too high.", "The remaining notes are on the crystal's structure and ground state.", "Nd is calculated as trivalent, with its 4f electrons held in the core, so their moment and levels are left out. Its PAW file is pslibrary's, regenerated with an added f projector that was set by agreement with VASP.", "In our tests on ten oxides and oxychlorides of divalent Cu, the gap in r²SCAN with a U missed measured ones by 0.4 eV on average, and was from 1.0 too narrow to 0.4 too wide.", "r²SCAN+U can choose the wrong magnetic order, or give one to a crystal that really has none."], "caution": "The crystal's structure or ground state is in some doubt; see the notes after the results.", "values": {"filled_shells": {"Nd 5d": {"electrons_per_atom": 1.1, "centre_eV": -2.94, "lower_mark_eV": -5.4, "upper_mark_eV": -1.2}, "Cu 3d": {"electrons_per_atom": 9.2, "centre_eV": -3.23, "lower_mark_eV": -5.2, "upper_mark_eV": -1.1}, "Ge 4s": {"electrons_per_atom": 0.6, "centre_eV": -7.2, "lower_mark_eV": -9.9, "upper_mark_eV": -5.4}, "Ge 4p": {"electrons_per_atom": 1.0, "centre_eV": -4.26, "lower_mark_eV": -5.5, "upper_mark_eV": -2.5}, "O 2p": {"electrons_per_atom": 5.0, "centre_eV": -2.53, "lower_mark_eV": -5.4, "upper_mark_eV": -0.8}}, "shares_within_0.3_eV_of_the_valence_band_top_percent": {"O 2p": 76, "Cu 3d": 19, "Nd 5d": 2, "Ge 4p": 1, "the rest": 3}, "shares_within_0.3_eV_of_the_conduction_band_bottom_percent": {"Cu 3d": 62, "O 2p": 30, "Nd 5d": 2, "Ge 4p": 1, "the rest": 5}, "shares_of_the_highest_filled_state_percent": {"O 2p": 77, "Cu 3d": 18, "Nd 5d": 1, "the rest": 3}, "shares_of_the_lowest_empty_state_percent": {"Cu 3d": 63, "O 2p": 28, "Nd 5d": 3, "Ge 4p": 1, "the rest": 5}}, "structure": {"cell": {"a": 9.809, "b": 15.372, "c": 5.167, "beta": 120.83}, "sites": [["Nd", "4b", 0, 0.1201, 0], ["Nd", "4b", 0.0018, 0.3791, 0.484], ["Cu", "4b", 0.2086, 0.293, 0.1833], ["Ge", "2a", 0.2449, 0, 0.7819], ["Ge", "2a", 0.739, 0, 0.186], ["Ge", "4b", 0.2589, 0.2105, 0.733], ["O", "2a", 0.0767, 0, 0.8188], ["O", "2a", 0.4094, 0, 0.1481], ["O", "2a", 0.58, 0, 0.8085], ["O", "2a", 0.91, 0, 0.1547], ["O", "4b", 0.0961, 0.2408, 0.3718], ["O", "4b", 0.2325, 0.4065, 0.3815], ["O", "4b", 0.2437, 0.0924, 0.5706], ["O", "4b", 0.2476, 0.1726, 0.0494], ["O", "4b", 0.2536, 0.3254, 0.8842], ["O", "4b", 0.4388, 0.2318, 0.7461]], "relaxed_in": "r²SCAN+U (U = 3 eV on Cu)", "starting_structure": "a calculated one from the Materials Project"}, "ground_state": {"method": "r²SCAN+U", "program": "our DFT code", "energy_above_hull_meV_per_atom": 0, "magnetic_order_without_4f_moments": "antiferromagnetic"}, "notes_on_the_results": {"notes": ["The remaining notes are on the crystal's structure and ground state.", "The electrons with a U may settle in several states, and this is the lowest that a search found in this cell."]}, "run_times": {"this_property": ["Our DFT code, r²SCAN+U single point with density of states (26 atoms, 5×5×5 k-mesh, 12×12×12 k-mesh for the density of states, spin-polarised): 23 min on 16 vCPUs (AMD EPYC)."]}}